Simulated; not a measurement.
{"formula": "Zr4AlGeC2", "space_group": "P-6m2", "property": "plasma frequency and Fermi velocity", "method": {"name": "r²SCAN", "program": "The DFT code and BoltzTraP2 26.3.1", "known_error": "In our tests on 28 metals, its plasma frequencies missed the measured ones by 13% in the median and were mostly too high, most of all in the magnets Fe and FeSn, at 1.7 and 2.6 times the measured."}, "notes": ["BoltzTraP2 interpolated the bands from 132 irreducible k-points. The sums over the Fermi surface are at 300 K, without spin–orbit coupling. The plasma frequency is Drude's, unscreened. All electrons are taken to have one mean free path λ, which isn't calculated. Correlations that make electrons heavier are left out."], "values": {"plasma_frequency_eV": 3.89, "rms_fermi_velocity_1e5_m_per_s": 5.31, "resistivity_times_mean_free_path_1e-16_ohm_m2": 17.8, "lowest_plasma_frequency_eV": 3.04, "highest_plasma_frequency_eV": 4.25, "resistivity_times_mean_free_path_along_best_axis_1e-16_ohm_m2": 15.6, "resistivity_times_mean_free_path_along_worst_axis_1e-16_ohm_m2": 24.7}, "structure": {"cell": {"a": 3.331, "c": 14.131}, "sites": [["Zr", "2g", 0, 0, 0.3459], ["Zr", "2h", "1/3", "2/3", 0.1666], ["Al", "1a", 0, 0, 0], ["Ge", "1d", "1/3", "2/3", 0.5], ["C", "2i", "2/3", "1/3", 0.2565]], "relaxed_in": "r²SCAN", "starting_structure": "a calculated one from the Open Quantum Materials Database"}, "ground_state": {"method": "r²SCAN", "program": "dft", "energy_above_hull_meV_per_atom": 84, "magnetic_order": "none"}, "notes_on_the_results": {"notes": ["The plasma frequency is 4.25 eV in the ab plane and 3.04 along c, with a root mean square of 3.89. On their own k-mesh, these sums have 0.35 states per eV and atom at the Fermi level.", "The resistivity times λ is 15.6 × 10⁻¹⁶ Ω m² in the ab plane and 24.7 along c, with a harmonic mean of 17.8."]}, "run_times": {"this_property": ["r²SCAN single point with band energies, 2 runs (8 atoms, 432 k-points): 13 s (bands at 72 k-points) and 17 s (bands at 132 k-points) on 4 vCPUs (AMD EPYC).", "r²SCAN single point with band energies (8 atoms, 432 k-points, bands at 320 k-points): 17 s on 16 vCPUs (AMD EPYC).", "BoltzTraP2, band interpolation and Boltzmann transport, 2 runs (8 atoms, 6 bands): 8 s (72 irreducible k-points) and 8 s (132 irreducible k-points) on 4 vCPUs (AMD EPYC).", "Together these used 7.6 vCPU-minutes."]}}